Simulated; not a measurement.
{"formula": "Cs2BeI5", "space_group": "Cm", "property": "orbital make-up of the electronic states", "method": {"name": "r²SCAN+rVV10, with Löwdin's projections of the states", "program": "our DFT code", "known_error": "In our tests on 61 crystals, our DFT code and VASP agreed within 0.05 eV on a centre and 1 point on a share nine times in ten, but another choice of orbitals often changes a share by 10 to 60% of itself, and typically moves a centre by 0.1 eV, or by 0.3 for an early metal's d and 0.7 for a metal's p."}, "notes": ["Our DFT code projects the states on free atoms' orbitals, made orthogonal by Löwdin's method, and our own script averages over energy, so counts and shares are approximate.", "A shell's centre is the mean energy of the middle 80% of its filled states, over all its element's atoms, and its marks are the means around their 10% and 90% points. Its count includes its share of the bonds, so a formally empty shell has one too.", "Energies are from the Fermi level, and states are counted down to −17 eV. A shell may have gaps between its marks, so its centre is a mean and needn't be a level. Weight in a distant band can pull a mark far out, and the centre too.", "Densities of states are of both spins, and are converged to about 5%, except beside narrow peaks and in dips. Those at the Fermi level are averaged over about 0.1 eV, so beside a steep edge they take in its tail.", "The empty d shell of Cs isn't projected on, though those of Ca, Sr and Ba are. So the other atoms' figures take in part of that weight, and can read up to about a fifth higher than they would beside one of those three.", "The rest of the states lies in shells that aren't named, such as most elements' outer s, or in no orbital, as between the atoms. Most metals' empty p shells aren't projected on, so their neighbours' counts and shares take in part of that weight.", "These states are calculated without spin–orbit coupling, which would split Cs 5p and I 5p."], "caution": "The crystal's structure or ground state is in some doubt; see the notes after the results.", "structure": {"cell": {"a": 9.614, "b": 11.934, "c": 6.659, "beta": 106.1}, "sites": [["Cs", "4b", 0, 0.2296, 0], ["Be", "2a", 0.3918, 0, 0.2988], ["I", "2a", 0.2664, 0, 0.9317], ["I", "2a", 0.6679, 0, 0.349], ["I", "2a", 0.6934, 0, 0.8582], ["I", "4b", 0.3393, 0.1734, 0.4419]], "relaxed_in": "r²SCAN+rVV10", "starting_structure": "a calculated one from the Alexandria database"}, "values": {"filled_shells": {"Cs 5p": {"electrons_per_atom": 6.0, "centre_eV": -8.14, "lower_mark_eV": -8.2, "upper_mark_eV": -8.1}, "I 5p": {"electrons_per_atom": 5.3, "centre_eV": -2.0, "lower_mark_eV": -3.8, "upper_mark_eV": -1.0}}, "states_at_the_fermi_level_per_eV_per_atom": 0.071, "mean_states_per_eV_per_atom_in_ranges_from_the_fermi_level": {"−1.5 to 0 eV": 0.77, "−0.3 to 0 eV": 0.074, "0 to 0.3 eV": 0.076, "0 to 1.5 eV": 0.083}, "shares_at_the_fermi_level_percent": {"I 5p": 96, "the rest": 4}, "states_at_the_fermi_level_per_eV_per_atom_of_its_element": {"I 5p": 0.11}}, "ground_state": {"method": "r²SCAN+rVV10", "program": "our DFT code", "energy_above_hull_meV_per_atom": 77, "magnetic_order": "none"}, "notes_on_the_results": {"notes": ["Within 1.5 eV of the Fermi level the density of states, per eV and atom and averaged over about 0.1 eV, is highest (2.04) at the lower end of that range. Within 1.5 eV of the Fermi level it is lowest (0.000) at the upper end of that range.", "The remaining notes are on the crystal's structure and ground state.", "In our runs, under 1% of the halogen-rich crystals that began from a measured structure were metals without moments. So the real crystal may distort, split its valences or take moments, and have a gap, though HSE06 seldom opened one in such a metal's own structure."]}, "run_times": {"this_property": ["Our DFT code, r²SCAN+rVV10 single point with density of states (8 atoms, 150 k-points, 891-point k-mesh for the density of states): 39 s on 16 vCPUs (AMD EPYC)."]}}